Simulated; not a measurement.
{"formula": "AuVSe2", "space_group": "P6_3/mmc", "property": "magnetocrystalline anisotropy and orbital moments", "method": {"name": "r²SCAN with spin–orbit coupling, in the projected form, by second variation, without the spins' canting", "program": "dft", "known_error": "Our tests hardly cover such a crystal, and so don't give its error. r²SCAN has no unique form for spins that can tilt. On 60 random magnets with small cells, in the DFT code but with older PAW data and coarser k-meshes, the spin–orbit part in its multicollinear form, which we trust less, differed from the projected form's by a median of 21%, and had the other sign for 6."}, "notes": ["These values belong to the calculated collinear order, which may well not be the real one, and another order would have others.", "With so heavy an element, second variation can be a third off a self-consistent result.", "The anisotropy is for 0 K, and includes the dipolar energy. We haven't tested the orbital moments against measurements.", "The remaining notes are on the crystal's structure and ground state.", "r²SCAN can choose the wrong magnetic order, or give one to a crystal that really has none."], "caution": "Some of these results are doubtful; see the notes after them.", "structure": {"cell": {"a": 3.502, "c": 15.716}, "sites": [["Au", "2a", 0, 0, 0], ["V", "2c", "1/3", "2/3", 0.25], ["Se", "4e", 0, 0, 0.1545]], "relaxed_in": "r²SCAN", "starting_structure": "a calculated one from the Alexandria database"}, "values": {"anisotropy_constant_MJ_per_m3": -0.5, "anisotropy_energy_meV_per_magnetic_atom": -0.26, "easy_plane_at_right_angles_to": "[−0.13 0 1]", "direction_is_clear_of_the_known_error": null, "orbital_moments_μB": {"spins along [−0.13 0 1]": {"V": 0.005, "Se": 0.003}, "spins along [1 0 0.01]": {"V": -0.01, "Se": 0.001}}}, "ground_state": {"method": "r²SCAN", "program": "dft", "energy_above_hull_meV_per_atom": 69, "magnetic_order": "antiferromagnetic"}, "notes_on_the_results": {"notes": ["In the calculated order, spins are opposed in 2/3 of the V–V pairs at 3.50 Å. The real crystal's pattern can be another.", "These values may be far off, even in sign, since it is an insulator whose V has 1 of one spin's d orbitals, and none of the other's, over 80% full.", "Spin–orbit coupling is added to the collinear state by second variation. In r²SCAN the spin moments within atomic spheres are V ±1.52, Se ±0.03 μB. Without spin–orbit coupling, and on a rough k-mesh, the gap is about 0.5 eV.", "The spins come out lying in the plane at right angles to [−0.13 0 1]. Along [−0.13 0 1] they cost 0.258 meV per magnetic atom more, so K = −0.50 MJ/m³. In our tests on insulators semilocal functionals have missed by as much as this K, so which direction is easiest is in some doubt. The order has less symmetry than the crystal, and this is for the domain whose spins are reversed by the shortest step along [110] and kept by that along a.", "In meV per magnetic atom, the energy along [1 0 0.01] less that along [−0.13 0 1] is made of −0.268 from spin–orbit coupling in second variation and +0.009 from the dipolar fields between the atoms (without a sample's shape). Half the change in each element's spin–orbit energy is Au −0.025, V −0.173, Se −0.068. That splits what two elements cause together equally between them, and would add up to the first part if second order were exact.", "Orbital moments are means over a site's atoms, projected on orthogonalised (Löwdin) atomic orbitals, in second variation, and positive where parallel to the atom's spin.", "The dipolar part is summed over the spin density of the run without spin–orbit coupling. It leaves out each atom's field on itself, taking an atom to be all the points that lie nearest to it. With touching spheres as the atoms, it would be +0.008 meV per magnetic atom, in place of +0.009.", "In its projected form, r²SCAN sees the spin density only along the direction that is being tested, so a tilt of the spins away from that direction has no exchange field. Symmetry lets the spins cant when they lie along some of these directions. The projected form leaves out the energy of that canting, which can exceed the whole anisotropy, and reverse its sign. Second variation in the multicollinear form, which includes canting but can also give an ion a false anisotropy, above all one of spin ½, comes out unstable, so the collinear order may be no minimum.", "The finest k-mesh has 192 points, with a smearing of 0.05 eV. The directions are compared by their free energies at that smearing. The PAW data and the cutoff, of 495 eV, are the defaults of the DFT code.", "The remaining notes are on the crystal's structure and ground state.", "A non-collinear magnetic order, of which none was calculated, is likely to be lower.", "In its magnetic order, a distortion shifts atoms by up to 0.05 Å, which is averaged out in the structure that is given.", "Without a U, the gap in r²SCAN of a compound with moments on an open d shell can be several times too narrow."]}, "run_times": {"this_property": ["r²SCAN single point (32 atoms, 24 k-points, spin-polarised): 1.8 min on 16 vCPUs (Intel Xeon).", "NumPy and SciPy, dipolar sum over the spin density: 33 s on 16 vCPUs (Intel Xeon).", "r²SCAN single point with force-theorem magnetic anisotropy, continued from the converged state, 3 runs (32 atoms, 24 k-points, spin-polarised): from 3.8 min to 14 min (192-point k-mesh for the non-self-consistent bands) on 16 vCPUs (Intel Xeon), summing to 30 min.", "Together these used 8.7 vCPU-hours."]}}